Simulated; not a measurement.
{"step": "SiHCl3* → SiHCl2* + Cl*", "covered_by": "CO*, 4 in the cell, or 3.4 a nm²", "face": "CoSi(100)", "about": "Part of a network of reactions for the thermal atomic layer deposition of CoSi on itself. The slab was cut from the crystal at rev-vdW-DF2's lattice (a = 4.419 Å), and is 7.5 Å thick, with its lowest 50% of atoms held and Co and Si outermost. In rev-vdW-DF2 it had the lowest surface energy, by only 1 to 3%, of 29 endings of 6 low-index faces that aren't polar, each in its smallest cell, at chemical potentials midway between those of the film's equilibria with its two neighbouring solids. In rev-vdW-DF2's tests of this slab with Cl, CO and an adatom, a finer k-mesh than the energies' moved an energy of adsorption by up to 0.008 eV (0.5%), a wider cell (where the site was the same) by 0.005 eV (0.3%), and more held layers by 0.01 eV (0.7%), where the percentages are of those energies' mean size. The clean slab has no moment in rev-vdW-DF2, but r²SCAN+rVV10 has a magnetic state that is 20 meV an atom lower, which isn't used.", "method": "Plane-wave PAW DFT in our DFT code. rev-vdW-DF2 made the structures and vibrations, from starts that learned potentials proposed, and r²SCAN+rVV10, optB88-vdW and RPBE are single points on those structures. optB88-vdW is close kin to rev-vdW-DF2, so their agreement shows little. RPBE has no dispersion, so it binds large fragments too weakly, to the slab and to each other. A star marks what is adsorbed. Energies are electronic, with no zero-point energy unless they say so. PET-MAD ran with D3 dispersion. The slab is Co48Si48, with its lowest 48 atoms held, in a cell of 1.17 nm² by 25 Å, with a dipole correction. Its k-mesh is 2×2 shifted for structures and 3×3 for energies, which are extrapolated from a Gaussian smearing of 0.2 eV. Each energy had a search for lower electronic states. rev-vdW-DF2's also tested for a magnet, and the other methods have spin only where it found one. In a bond or a structure the slab's atoms are marked (s) and the layer's (l), and z is from the slab's highest atom under the layer alone. Atoms count as bonded within 1.22 times the sum of their covalent radii plus 0.1 Å, and hollows of different stacking aren't told apart. Wavenumbers are with the slab held still, so by the reduced mass the stretch of a bond to one of its atoms is too low, by up to about half where that atom is much the lighter. The layer is held still too, so the stretch of a heavy atom's bond to one of its light atoms can be several times too low. The layer's copies are spectators, and whatever the equation names is added to them. Every structure has that same count, which stay whole on the slab but are arranged anew, and its energy is taken against the layer alone, as its own search arranged it, which needn't be the lowest way. What is added can squeeze the spectators into the rest of a small cell, which can cost more than on a wide face at this coverage. Only a metal atom that is added, bare or in a complex, may bond to spectators, and not if one of its ligands is their like. Any other bond to one counts as another species, and so as another step. Whether such a layer would form, or last at a process's temperature, isn't tested here. Each reactant and product is at its lowest found, in a cell of its own with the whole layer. But SiHCl3* was sought by landing the free molecule, so a lower form may lie behind a barrier. A path may pass through such a form, and the values still count from the given one.", "the_layer_alone_in_rev-vdW-DF2": {"copies_by_their_bonds": {"C to 1 Co": 4}}, "search": "The learned potential PET-MAD began 18 scans and 40 guesses with the bonds half made, tried tops in 80 further arrangements of the spectators, and refined the lowest. DFT tried 2 of its lowest paths, and a lower one may exist. Moves between sites, of the spectators too, are taken to be faster than the step.", "known_errors": ["Against 15 barriers of small molecules on Ru, Rh, Ir and NiAl, derived from measurements (three are those of functionals that match molecular beams, one of them RPBE), the mean absolute error was 0.41 eV (46% of the mean size) in rev-vdW-DF2, 0.50 (55%) in r²SCAN+rVV10, 0.35 (39%) in optB88-vdW and 0.16 (18%) in RPBE. On average rev-vdW-DF2 put the 7 from the gas 0.56 eV (77%) too low, the 5 splittings on the surface 0.29 eV (31%) too low and the 3 recombinations 0.28 eV (22%) too high. In rev-vdW-DF2, 29 differences between them of over 0.2 eV (0.87 on average) were 58% off, and 86% had the right sign. So rev-vdW-DF2 missed our pass mark (0.2 eV and 25%, with differences under 50% off and 85% right in sign). RPBE met it. Trends between faces are barely tested. No measured case had a halogen, a precursor or a large ligand, or was on Mo or a silicide.", "That check is of clean faces. Among spectators only two values were checked, water's binding among O on Ru and CO's barrier to burning among O on Rh (with 0.44 of a layer, against the measured 0.5), and the mean absolute error was 0.18 eV (20% of the mean size) in rev-vdW-DF2, 0.33 (37%) in r²SCAN+rVV10, 0.18 (21%) in optB88-vdW and 0.27 (30%) in RPBE. These are too few for a pass.", "A lower arrangement may exist. A fragment that is no step's reactant has seldom had such a start.", "Of 161 random states and tops on covered faces, a search twice as long from another seed found one lower by over 0.1 eV for 29 (18%), by 1.12 eV at most, and only a higher one for 25. It found one for 1 of the 2 that had none.", "In 14 random cases with no spin in the narrower cells, VASP's r²SCAN+rVV10 gave the saddles' heights over their two ends within 0.008 eV of this program's on average (1.0% of their mean size), and 0.04 eV at worst."], "outcome": "On the lowest proposed path DFT couldn't converge this step's saddle, so the barrier is only an estimate, which may be too high or too low. The top is no stationary point: DFT relaxed it with its reacting coordinates held where PET-MAD's path was highest, and with springs on any other bond within the adsorbate that was about to part. ", "top_above_the_free_molecule_eV": {"clean": {"r²SCAN+rVV10": -1.27, "optB88-vdW": -0.98, "RPBE": 0.11}}, "top_above_the_products_eV": {"clean": {"r²SCAN+rVV10": 0.88, "optB88-vdW": 0.73}}, "reaction_energy_eV": {"covered": {"rev-vdW-DF2": -0.41, "r²SCAN+rVV10": -0.55, "optB88-vdW": -0.26, "RPBE": -0.23, "range": "0.32 eV, 88% of their mean size (0.29 eV without RPBE)", "signs": "agree"}}, "entrance": "PET-MAD pressed the molecule through the layer onto the slab and lifted it off in several ways, and DFT relaxed only the highest point of the lowest one or two, with the height of its centre held and springs that keep its bonds from stretching far, which can raise it. A point whose layer then moved by over 0.8 Å is passed over, so the easiest way in may be lower. It lay 3.6 Å from the slab, and at -0.27 eV against the free molecule in rev-vdW-DF2. So no clear barrier over the gas was seen, but the potential may hide one further in. The layer moved by up to 0.3 Å in that relaxation, so a point further in may lie higher.", "in_rev-vdW-DF2": {"apart": {"SiHCl3*": "Si to 1 Co; H to 1 Co", "Cl*": "Cl to 1 Co and 1 Si", "SiHCl2*": "Si to 2 Co and 1 Si; H to 1 Co; Cl to 1 Co"}, "at_the_top": {"bonds_to_the_slab_Å": {"Si2–Co(s)": [2.28], "Si2–Si(s)": [2.39], "H3–Co(s)": [1.56], "Cl4–Co(s)": [2.2]}, "own_bonds_Å": {"Cl1–Si2": 2.07, "Si2–H3": 1.71, "Si2–Cl5": 2.05}, "bader_charge_e": -0.52, "bader_charges_e": {"Cl1": -0.71, "Si2": 1.83, "H3": -0.43, "Cl4": -0.5, "Cl5": -0.71}, "work_function_eV": {"the_layer_alone": 5.53, "with_it": 5.83}, "wavenumbers_cm-1": "26 49 51 64 116 122 131 199 241 266 492 508 546 1049 1697", "to_the_nearest_spectators_Å": ["Cl5–O(l) 3.29", "Cl1–C(l) 3.53", "Cl4–C(l) 4.10"]}}, "doubts": ["Some of these results are doubtful; see the notes after them."], "notes_on_the_results": {"doubts": ["In rev-vdW-DF2 2 of 6 starts of SiHCl3* didn't stay as they were. The lowest of those became SiCl3* + H*, 0.06 eV above the given state, which may be short-lived."]}, "run_times": ["a search for a fragment's layers with the learned potential PET-MAD (132 atoms): 5,881 s on 16 vCPUs (AMD EPYC).", "anneals by molecular dynamics, and relaxations with a learned potential, and not DFT (104 atoms): 109 s on one shared H100.", "relaxations with a learned potential, and not DFT (104 atoms): 1 s on one shared H100.", "rev-vdW-DF2 relaxation of a slab in our DFT code, 4 runs (104 atoms): 105 to 282 s each on 16 vCPUs (AMD EPYC).", "rev-vdW-DF2 single point on a slab in our DFT code, with a search for lower electronic states, 3 runs (104 to 109 atoms): 33 to 728 s each on 16 vCPUs (AMD EPYC).", "a search for a fragment's poses with the learned potential PET-MAD (101 atoms): 1,091 s on 16 vCPUs (AMD EPYC).", "a search for a step's saddles with the learned potential PET-MAD, 2 runs (101 to 109 atoms): 1,135 to 2,385 s each on 16 vCPUs (AMD EPYC).", "a search for a fragment's poses among spectators with the learned potential PET-MAD (109 atoms): 1,676 s on 16 vCPUs (Intel Xeon).", "rev-vdW-DF2 search for a saddle and its ends in our DFT code, with the learned potential PET-MAD choosing the steps (109 atoms): 4,794 s on 16 vCPUs (Intel Xeon).", "r²SCAN+rVV10 single point on a slab in our DFT code, with a search for lower electronic states, 2 runs (104 to 109 atoms): 189 to 232 s each on 16 vCPUs (AMD EPYC).", "optB88-vdW single point on a slab in our DFT code, with a search for lower electronic states, 2 runs (104 to 109 atoms): 113 to 173 s each on 16 vCPUs (AMD EPYC, Intel Xeon).", "RPBE single point on a slab in our DFT code, with a search for lower electronic states, 2 runs (104 to 109 atoms): 71 to 209 s each on 16 vCPUs (AMD EPYC, Intel Xeon).", "rev-vdW-DF2 force constants of an adsorbate by finite differences in our DFT code (109 atoms): 698 s on 16 vCPUs (Intel Xeon)."]}